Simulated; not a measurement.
{"fragment": "O", "formula": "O", "covered_by": "O*, 24 in the cell, or 17.7 a nm²", "face": "Mo₃Si(110)", "about": "Part of a network of reactions for the thermal atomic layer deposition of Mo3Si on itself. The slab was cut from the crystal at rev-vdW-DF2's lattice (a = 4.891 Å), and is 6.7 Å thick, with its lowest 44% of atoms held and Si outermost. In rev-vdW-DF2 it had the lowest surface energy of 15 endings of 5 low-index faces that aren't polar, each in its smallest cell, at chemical potentials midway between those of the film's equilibria with its two neighbouring solids. In rev-vdW-DF2's tests of this slab with Cl, CO and an adatom, a finer k-mesh than the energies' moved an energy of adsorption by up to 0.008 eV (0.5%), a wider cell (where the site was the same) by 0.005 eV (0.3%), and more held layers by 0.05 eV (3.1%), where the percentages are of those energies' mean size.", "method": "Plane-wave PAW DFT in our DFT code. rev-vdW-DF2 made the structures and vibrations, from starts that learned potentials proposed, and r²SCAN+rVV10, optB88-vdW and RPBE are single points on those structures. optB88-vdW is close kin to rev-vdW-DF2, so their agreement shows little. RPBE has no dispersion, so it binds large fragments too weakly, to the slab and to each other. A star marks what is adsorbed. Energies are electronic, with no zero-point energy unless they say so. PET-MAD ran with D3 dispersion. The slab is Mo48Si24, with its lowest 32 atoms held, in a cell of 1.35 nm² by 22.5 Å, with a dipole correction. Its k-mesh is 2×2 shifted for structures and 3×3 shifted for energies, which are extrapolated from a Gaussian smearing of 0.2 eV. Each energy had a search for lower electronic states. rev-vdW-DF2's also tested for a magnet, and the other methods have spin only where it found one. In a bond or a structure the slab's atoms are marked (s) and the layer's (l), and z is from the slab's highest atom under the layer alone. Atoms count as bonded within 1.22 times the sum of their covalent radii plus 0.1 Å, and hollows of different stacking aren't told apart. Wavenumbers are with the slab held still, so by the reduced mass the stretch of a bond to one of its atoms is too low, by up to about half where that atom is much the lighter. The layer is held still too, so the stretch of a heavy atom's bond to one of its light atoms can be several times too low. The layer's copies are spectators, and whatever the equation names is added to them. Every structure has that same count, which stay whole on the slab but are arranged anew, and its energy is taken against the layer alone, as its own search arranged it, which needn't be the lowest way. What is added can squeeze the spectators into the rest of a small cell, which can cost more than on a wide face at this coverage. Only a metal atom that is added, bare or in a complex, may bond to spectators, and not if one of its ligands is their like. Any other bond to one counts as another species, and so as another step. Whether such a layer would form, or last at a process's temperature, isn't tested here.", "the_layer_alone_in_rev-vdW-DF2": {"copies_by_their_bonds": {"O to 2 Mo and 1 Si": 13, "O to 1 Mo and 1 Si": 5, "O to 3 Mo and 1 Si": 3, "O to 2 Si": 1, "O to 2 Mo and 2 Si": 1, "O to 1 Mo and 2 Si": 1}, "copies_under_a_slab_atom": 3, "it_rebuilds_the_face": "It moves atoms of the slab by up to about 1.4 Å."}, "known_errors": ["Against 9 binding energies of H, O and small molecules on Ru, Rh and Ir, derived from measurements, the mean absolute error was 0.33 eV (29% of the mean size) in rev-vdW-DF2, 0.49 (43%) in r²SCAN+rVV10, 0.33 (29%) in optB88-vdW and 0.29 (25%) in RPBE. In rev-vdW-DF2, all of them were too strong. RPBE's error is mostly that of NH₃ and two alkanes, which it binds too weakly or not at all. In rev-vdW-DF2, 7 differences between them of over 0.2 eV (0.61 on average) were 25% off, and 100% had the right sign. So rev-vdW-DF2 missed our pass mark (0.2 eV and 25%, with differences under 50% off and 85% right in sign). Trends between faces are barely tested. No measured case had a halogen, a precursor or a large ligand, or was on Mo or a compound.", "That check is of clean faces. Among spectators only two values were checked, water's binding among O on Ru and CO's barrier to burning among O on Rh (with 0.44 of a layer, against the measured 0.5), and the mean absolute error was 0.18 eV (20% of the mean size) in rev-vdW-DF2, 0.33 (37%) in r²SCAN+rVV10, 0.18 (21%) in optB88-vdW and 0.27 (30%) in RPBE. These are too few for a pass.", "A lower arrangement may exist. A fragment that is no step's reactant has seldom had such a start.", "Of 161 random states and tops on covered faces, a search twice as long from another seed found one lower by over 0.1 eV for 29 (18%), by 1.12 eV at most, and only a higher one for 25. It found one for 1 of the 2 that had none.", "In 14 random cases with no spin in the narrower cells, VASP's r²SCAN+rVV10 gave the saddles' heights over their two ends within 0.008 eV of this program's on average (1.0% of their mean size), and 0.04 eV at worst."], "search": "The learned potential PET-MAD relaxed 120 starts, and then 96 changes to the lowest. Some were set aside, as two spectators came within bonding distance (30 starts); one of the slab's atoms left its site (10 starts); it bonded to a spectator (7 starts). Another learned potential relaxed the lowest again. DFT relaxed 4 of the proposed structures.", "reaction": "H2O(g) → O* + H2(g)", "its_energy_eV": {"covered": {"r²SCAN+rVV10": -0.83, "optB88-vdW": -1.02, "RPBE": -0.14, "signs": "agree"}, "clean": {"rev-vdW-DF2": -0.66, "r²SCAN+rVV10": -0.6, "optB88-vdW": -0.76, "RPBE": -0.25}}, "rise_from_the_clean_face_eV": {"r²SCAN+rVV10": -0.23, "optB88-vdW": -0.25, "RPBE": 0.12, "signs": "differ, but only by RPBE's"}, "in_rev-vdW-DF2": {"bonded": "O to 4 Mo and 1 Si", "bonded_on_the_clean_face": "O to 2 Mo and 1 Si", "bonds_to_the_slab_Å": {"O1–Si(s)": [1.76], "O1–Mo(s)": [2.12, 2.2, 2.27, 2.35]}, "bader_charge_e": -1.36, "work_function_eV": {"the_layer_alone": 6.72, "with_it": 6.64}, "wavenumbers_cm-1": "372 497 582", "to_the_nearest_spectators_Å": ["O1–O(l) 2.51", "O1–O(l) 2.60", "O1–O(l) 2.64"], "structure_Å": "O1 0.00 0.00 -1.54; Mo(s) 1.28 -0.15 -3.32; Mo(s) -1.24 -1.62 -2.71; Mo(s) -0.76 1.91 -1.00; Mo(s) 1.93 1.17 -1.28; Si(s) 0.40 -0.87 -0.05; O(l) 1.47 0.18 0.49; O(l) -1.09 -0.99 0.61; O(l) 1.16 -2.19 -0.64"}, "notes_on_the_results": {"doubts": ["O*, with the layer, moves an atom of the slab by about 1.85 Å, so it doesn't simply lie on the face as that was cut."]}, "run_times": ["a search for a fragment's layers with the learned potential PET-MAD (104 atoms): 3,660 s on 16 vCPUs (AMD EPYC).", "anneals by molecular dynamics, and relaxations with a learned potential, and not DFT (96 atoms): 106 s on one shared H100.", "relaxations with a learned potential, and not DFT, 2 runs (96 to 97 atoms): 1 to 4 s each on one shared H100.", "rev-vdW-DF2 relaxation of a slab in our DFT code, 8 runs (96 to 97 atoms): 73 to 348 s each on 16 vCPUs (AMD EPYC, Intel Xeon).", "rev-vdW-DF2 single point on a slab in our DFT code, with a search for lower electronic states, 5 runs (96 to 97 atoms): 40 to 747 s each on 16 vCPUs (AMD EPYC, Intel Xeon).", "a search for a fragment's poses with the learned potential PET-MAD (73 atoms): 76 s on 16 vCPUs (AMD EPYC).", "a search for a fragment's poses among spectators with the learned potential PET-MAD (97 atoms): 1,331 s on 16 vCPUs (AMD EPYC).", "r²SCAN+rVV10 single point on a slab in our DFT code, with a search for lower electronic states, 3 runs (96 to 97 atoms): 187 to 331 s each on 16 vCPUs (AMD EPYC, Intel Xeon).", "optB88-vdW single point on a slab in our DFT code, with a search for lower electronic states, 3 runs (96 to 97 atoms): 50 to 75 s each on 16 vCPUs (AMD EPYC).", "RPBE single point on a slab in our DFT code, with a search for lower electronic states, 3 runs (96 to 97 atoms): 75 to 187 s each on 16 vCPUs (AMD EPYC, Intel Xeon).", "rev-vdW-DF2 force constants of an adsorbate by finite differences in our DFT code (97 atoms): 225 s on 16 vCPUs (Intel Xeon)."]}